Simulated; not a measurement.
{"formula": "Bi2PdZrO6", "space_group": "C2", "property": "orbital make-up of the electronic states", "method": {"name": "r²SCAN, with Löwdin's projections of the states", "program": "our DFT code", "known_error": "In our tests on 61 crystals, our DFT code and VASP agreed within 0.05 eV on a centre and 1 point on a share nine times in ten, but another choice of orbitals often changes a share by 10 to 60% of itself, and typically moves a centre by 0.1 eV, or by 0.3 for an early metal's d and 0.7 for a metal's p."}, "notes": ["Our DFT code projects the states on free atoms' orbitals, made orthogonal by Löwdin's method, and our own script averages over energy, so counts and shares are approximate.", "A shell's centre is the mean energy of the middle 80% of its filled states, over all its element's atoms, and its marks are the means around their 10% and 90% points. Its count includes its share of the bonds, so a formally empty shell has one too.", "What a shell has below the lowest energy that is counted, as in the 2s bands of N, O and F, is left out, so its count can be short.", "Energies are from the valence-band top, and states are counted down to −12 eV, or −17 for Bi 6s. A shell may have gaps between its marks, so its centre is a mean and needn't be a level. Weight in a distant band can pull a mark far out, and the centre too.", "The shares of the highest filled and the lowest empty state are means over any states that are degenerate with them. Those within 0.3 eV can differ, since a flatter band nearby can outweigh that state.", "The rest of the states lies in shells that aren't named, such as most elements' outer s, or in no orbital, as between the atoms. Most metals' empty p shells aren't projected on, so their neighbours' counts and shares take in part of that weight.", "These states are calculated without spin–orbit coupling, which would split Bi 6p.", "The remaining notes are on the crystal's structure and ground state.", "In our tests on compounds of Rh, Ir, Pd, Pt or Au with oxygen or a halogen, the gap in r²SCAN was typically 30 to 50% narrower than HSE06's, which may itself be too wide."], "structure": {"cell": {"a": 10.788, "b": 5.558, "c": 5.013, "beta": 109.64}, "sites": [["Bi", "4c", 0.2418, 0, 0.7317], ["Pd", "2a", 0, 0.9525, 0], ["Zr", "2b", 0, 0.4407, 0.5], ["O", "4c", 0.0864, 0.6979, 0.3004], ["O", "4c", 0.0894, 0.1953, 0.3003], ["O", "4c", 0.181, 0.3901, 0.813]], "relaxed_in": "r²SCAN", "starting_structure": "a calculated one from the Alexandria database"}, "values": {"filled_shells": {"Bi 6s": {"electrons_per_atom": 1.8, "centre_eV": -8.95, "lower_mark_eV": -10.5, "upper_mark_eV": -1.6}, "Bi 6p": {"electrons_per_atom": 1.3, "centre_eV": -4.37, "lower_mark_eV": -5.9, "upper_mark_eV": -1.8}, "Pd 4d": {"electrons_per_atom": 8.5, "centre_eV": -2.17, "lower_mark_eV": -5.3, "upper_mark_eV": -0.5}, "Zr 4d": {"electrons_per_atom": 1.7, "centre_eV": -4.16, "lower_mark_eV": -6.4, "upper_mark_eV": -1.6}, "O 2p": {"electrons_per_atom": 5.0, "centre_eV": -3.36, "lower_mark_eV": -5.7, "upper_mark_eV": -1.2}}, "shares_within_0.3_eV_of_the_valence_band_top_percent": {"O 2p": 50, "Pd 4d": 38, "Bi 6s": 6, "Zr 4d": 2, "Bi 6p": 1, "the rest": 3}, "shares_within_0.3_eV_of_the_conduction_band_bottom_percent": {"Pd 4d": 44, "O 2p": 26, "Bi 6p": 9, "Zr 4d": 8, "Bi 6s": 1, "the rest": 11}, "shares_of_the_highest_filled_state_percent": {"O 2p": 53, "Pd 4d": 37, "Bi 6s": 6, "the rest": 3}, "shares_of_the_lowest_empty_state_percent": {"Pd 4d": 45, "O 2p": 24, "Zr 4d": 10, "Bi 6p": 8, "the rest": 12}}, "ground_state": {"method": "r²SCAN", "program": "our DFT code", "energy_above_hull_meV_per_atom": 109, "magnetic_order": "none"}, "run_times": {"this_property": ["Our DFT code, r²SCAN single point with density of states (10 atoms, 150 k-points, 12×12×12 k-mesh for the density of states): 40 s on 16 vCPUs (AMD EPYC)."]}}